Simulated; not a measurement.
{"formula": "Fe2AsSe3", "space_group": "Pm", "property": "Bader charges", "method": {"name": "r²SCAN, with Bader's analysis of the density", "program": "our DFT code", "known_error": "In our tests on over 100 crystals, our DFT code's and VASP's mean charges of an element differed by 0.01 e in the median, and by about 0.3 e at most, in perchlorates, where our DFT code's match a calculation with all the electrons."}, "notes": ["Sites are numbered by element in the order of the structure's list, and are given only where an element's atoms differ by 0.05 e or more.", "A Bader charge is not an oxidation state: in a salt it's usually smaller, and in an alloy it also counts how the atoms share the space.", "Our own script averages the atoms' charges, and gives any maximum of the density on a bond between two like atoms of a non-metal or metalloid to those atoms.", "Electrons between the atoms, as in an electride, count as an atom's unless the density has a maximum there.", "The remaining notes are on the crystal's structure and ground state.", "Without a U, r²SCAN can turn an insulating sulfide or selenide with moments into a metal, as r²SCAN did GaV₄S₈ in our tests, though most such metals had no gap in HSE06 either.", "r²SCAN can give a metal moments that are too large, or that the real one lacks, and can choose the wrong order."], "structure": {"cell": {"a": 4.858, "b": 3.498, "c": 5.814, "beta": 90.81}, "sites": [["Fe", "1a", 0, 0, 0], ["Fe", "1b", 0.5007, 0.5, 0.4993], ["As", "1a", 0.7958, 0, 0.3611], ["Se", "1a", 0.1937, 0, 0.6286], ["Se", "1b", 0.2874, 0.5, 0.1302], ["Se", "1b", 0.7105, 0.5, 0.8691]], "relaxed_in": "r²SCAN", "starting_structure": "a calculated one from the Open Quantum Materials Database"}, "values": {"mean_charges_e": {"Fe": 0.58, "As": -0.06, "Se": -0.37}, "charges_of_unlike_sites_e": {"Se1": -0.45, "Se2": -0.33, "Se3": -0.32}, "mean_basin_volumes_Å3": {"Fe": 10.5, "As": 18.5, "Se": 19.8}}, "ground_state": {"method": "r²SCAN", "program": "our DFT code", "energy_above_hull_meV_per_atom": 85, "magnetic_order": "antiferromagnetic"}, "run_times": {"this_property": ["Our DFT code, r²SCAN single point with Bader charges (12 atoms, 420 k-points, spin-polarised): 76 s on 16 vCPUs (AMD EPYC)."]}}